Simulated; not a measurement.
{"formula": "Ti2SbP", "space_group": "P6_3/mmc", "property": "electron–phonon coupling and superconductivity", "method": {"name": "Harmonic phonons and their coupling to the electrons by linear response in r²SCAN, without spin–orbit coupling, and then the isotropic Eliashberg equations, with an assumed μ* of 0.13, the conventional value (arXiv:cond-mat/9604124), which we take at the phonons' root mean square energy", "program": "dft", "known_error": "In our tests on 39 superconductors it gave 0.3 to 5.5 times the measured transition temperature, and typically 1.3 times, on 20 its λ was typically 1.5 times the value inferred from experiment, and a few metals that hardly superconduct, or don't, got transitions of up to 12 K."}, "notes": ["The mesh of phonons stands for a supercell 13 Å wide. The electrons' smearing of 0.4 eV, with which the phonons were calculated, can hide a weak charge-density wave. For the sums over the Fermi surface, the phonons and their coupling were interpolated onto a much denser mesh.", "A transition temperature of zero means that none was found down to 0.1 K."], "caution": "Some of these results are doubtful; see the notes after them.", "values": {"electron_phonon_coupling_lambda": 0.14, "lambda_by_the_element_that_moves": {"Ti": 0.09, "Sb": 0.03, "P": 0.02}, "three_lowest_branches_share_of_lambda_percent": 10, "most_strongly_coupled_share_of_the_zone_that_gives_half_of_lambda_percent": 36, "superconducting_temperature_K": 0.0, "superconducting_temperature_at_other_mu_star_K": {"0.10": 0, "0.16": 0}, "superconducting_temperature_anisotropic_K": 0.0, "sommerfeld_coefficient_with_phonon_enhancement_mJ_per_K2_per_mol_of_formula_units": 3.5, "states_of_both_spins_at_fermi_level_per_eV_per_atom": 0.32, "plasma_energy_eV": 2.3, "root_mean_square_fermi_speed_1e6_m_per_s": 0.33, "coupling_weighted_logarithmic_mean_phonon_energy_meV": 25, "coupling_weighted_root_mean_square_phonon_energy_meV": 30, "lambda_times_mean_square_phonon_energy_meV2": 120, "phonon_energy_below_which_half_of_lambda_lies_meV": 28, "highest_phonon_energy_meV": 50}, "structure": {"cell": {"a": 3.64, "c": 12.566}, "sites": [["Ti", "4f", "1/3", "2/3", 0.6006], ["Sb", "2c", "1/3", "2/3", 0.25], ["P", "2a", 0, 0, 0]], "relaxed_in": "r²SCAN", "starting_structure": "a calculated one from the Materials Project"}, "ground_state": {"method": "r²SCAN", "program": "dft", "energy_above_hull_meV_per_atom": 0, "magnetic_order": "none"}, "notes_on_the_results": {"notes": ["The density of states is averaged over much less than 0.1 eV, and a mean over that range differs from it.", "With an eighth of the points on the mesh for the Fermi surface, λ comes out 8% higher. That is usually mostly the coarser mesh's own error, and no error bar. The full mesh's density of states is within 3% of the converged one. The phonons' own mesh wasn't refined. At q = (0, 0, 0.5) and q = (0.5, 0, 0.5) in the reciprocal axes of the cell that is given, where a distortion would double the primitive cell, the phonons are merely interpolated, so an instability there could be missed."]}, "run_times": {"this_property": ["r²SCAN single point, 2 runs (8 atoms): 7 s (98 k-points) and 15 s (784 k-points) on 4 vCPUs (AMD EPYC).", "r²SCAN relaxation (8 atoms, 300 k-points, 2 steps): 10 s on 4 vCPUs (AMD EPYC).", "r²SCAN DFPT electron–phonon coupling with its ground state, Boltzmann resistivity and Eliashberg equations (8 atoms, 432 k-points, 16-point q-mesh, 8,192-point fine k- and q-mesh): 40 min on 60 vCPUs (Intel Xeon).", "Together these used 40 vCPU-hours."]}}